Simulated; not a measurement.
{"title": "Selective deposition: binding and first reactions of NMe₃ [trimethylamine] on amorphous HfO₂ with 6.7 OH per nm²", "series": [{"series": "Selective deposition: NMe₃ [trimethylamine] on each surface", "what_changes": "the surface"}, {"series": "Selective deposition: each inhibitor on amorphous HfO₂ with 6.7 OH per nm²", "what_changes": "the inhibitor"}], "method": {"slab": "The slab was cut from a glass that the learned potential PET-MAD-S 1.6 quenched from the melt, and that r²SCAN+rVV10 relaxed to zero stress. Its lower part is held, and carries three split water molecules. That potential placed the water, and annealed the slab, and r²SCAN+rVV10 then chose among several forms. For this record DFT relaxed all but the 49 held atoms of the slab's 105 (Hf₂₈H₁₄O₆₃), in a periodic cell of 11.05 by 10.82 Å at 92° (1.19 nm²) that is 32.5 Å high.", "dft": "Plane-wave PAW DFT, with a cutoff of 540 eV (around which the plane waves fade out), the Γ point alone, Gaussian smearing of 0.01 eV and a dipole correction. Each gas is one molecule in a box, at the same cutoff. Structures were converged on r²SCAN+rVV10's own forces, to 0.03 eV/Å unless a doubt says otherwise, by our optimiser, in which a learned potential only chooses the next point. Each energy is then a single point with a search for lower electronic states, magnetic ones included. The values in HSE06-D3(BJ), optB88-vdW, rev-vdW-DF2 and ωB97M-V are such single points on r²SCAN+rVV10's structures, and not those methods' own minima or saddles.", "search_for_poses": "Poses of the whole molecule were proposed by the learned potential PET-MAD-S 1.6.0 and another learned potential, from 240 starts and by brief heating. DFT relaxed 6 of the lowest. The bound state is the lowest that stayed whole, of those and of the reactions' own starts, and a lower one may exist.", "search_for_reactions": "None of the sorts of reaction that we search suits this molecule and face, so only its binding was calculated. That doesn't show that it can't react.", "states": "All of these are r²SCAN+rVV10's, unless a key names another method. An atom's number is its place in the cell, and a bonded neighbour is any atom within about 1.3 times the sum of the covalent radii, which at a saddle can be a mere contact. An imaginary wavenumber is from DFT's curvature along a direction that the optimiser's model gave, so its size is a lower limit. A slab's gap and edges are those of the whole thin slab at its k-points, surface states and underside included, so they aren't the material's own. Where a molecule has no bound empty level, its LUMO is a state of its box. The dipole is the whole cell's, and is positive where its positive end is on top. Positions are those of the molecule and the atoms that hold it, with the vacuum along +z."}, "known_errors": ["This method's transition states missed our check against measurements: r²SCAN+rVV10 put 18 of 19, mostly of small molecules on silicon and metals, lower against the gas than experiments do, and was off by 0.38 eV on average (76% of their mean size, or 3.7 decades in a rate at 250 °C), and rev-vdW-DF2 by 0.30 eV (59%). A second check judged r²SCAN+rVV10's mean errors by pass marks that we fixed beforehand. Its measurements are mostly of small molecules, and its desorptions mostly of weakly bound ones, near 200 K. The 55 free-energy barriers to desorption from metals were 22% off, mostly too high, which passes, but is no better than guessing one value for all (rev-vdW-DF2 was 30% off, mostly too low, and misses). Without Au and Ag r²SCAN+rVV10's error is 32%, which would miss. The 31 on bare oxides and graphite were 18% off, which passes (rev-vdW-DF2 was 29% off, and misses). The 20 prefactors of desorption were 1.5 decades off, mostly too high, which only just passes, but is no better than guessing one value for all. The 16 free-energy barriers to a first reaction on metals were 26% off, mostly too low, which misses (rev-vdW-DF2 was 26% off, mostly too low, and misses). The 14 free-energy barriers to a layer's decomposition on metals were 51% off, mostly too high, which misses, and is no better than guessing one value for all (rev-vdW-DF2 was 50% off, and misses). The worst was four times too high, in a perfect layer that left its fragments no free site, and 3 more layers gave no value. The 10 chances that a precursor reacts at a collision were 4.2 decades off, too high in 8, which misses, and is no better than guessing one value for all (rev-vdW-DF2 was 4.0 decades off, too high in 8, and misses). About half of those references are our estimates from the dose that saturates a face, whereas the calculation is for its best site. The 12 chances that H₂ or CH₄ reacts at a collision with a metal were 1.6 decades off, too high in 12, which passes (rev-vdW-DF2 was 1.0 decades off, too high in 10, and passes). The 43 full layers' densities were 27% off, which misses. On metals the outcome was right for 42 of 43 molecules that react on heating, and 18 of 27 that leave whole, which misses. Another 5 of its slowest cases hadn't ended. No rate was checked for a precursor of Mo, Ru or Hf, on a native oxide, or for any precursor on a layer.", "In r²SCAN+rVV10, 39 bound states moved by 0.02 eV on average (1% of the binding), and by 0.2 eV at most. The tops of 34 fastest reactions moved by 0.11 eV (11% of the barrier): four were lower by 0.1 to 0.5 eV, and three were higher, the worst by 0.8 and 1.2 eV. Once a slower reaction's top fell by 0.5 eV, which made it the fastest. Both searches share their potentials and their rules for sites, so they can miss the same path.", "Outside the rates, energies are electronic ones, extrapolated to no smearing, with no zero-point, thermal or entropy terms and no spin–orbit coupling. They hold for this slab and coverage, and the slab's size wasn't varied for this case.", "The face is one ideal slab, without steps, defects or impurities other than any that its description names, and it carries one such molecule in each cell.", "These are calculated steps on ideal slabs, and no forecast of whether or where a film grows, even where the methods agree. A rule that we built on such steps called 22 of 50 published cases of selective deposition rightly (44%), where always saying “no selectivity” gets 25."], "doubts": ["This is one patch of 1.2 nm² of one glass, whose sites differ from each other and from other patches'."], "binding": {"value": {"quantity": "adsorption energy, which is negative where it binds. With its sign turned it's the barrier to desorption, if none lies in the way of adsorption", "eV": {"r²SCAN+rVV10": -1.22, "HSE06-D3(BJ)": -1.22, "optB88-vdW": -1.19, "rev-vdW-DF2": -0.99, "ωB97M-V": -1.31}, "agreement": "The slab's 5 methods with dispersion agree on the sign, and span 0.32 eV, or 26% of r²SCAN+rVV10's value."}, "relaxed_poses_above_the_lowest_in_r²SCAN+rVV10_eV": "0.00, 0.00, 0.00, 0.33, 0.39, 0.41. These are the relaxations' own energies, before any search for a lower magnetic state.", "held_by": "1 bond between its N and the face's Hf", "shortest_distances_Å": {"its N to the face's Hf": 2.56}, "states": {"the surface alone": {"bonded_neighbours_Å": {"Hf73": "O59 1.95, O63 2.05, O76 2.08, O77 2.09, O66 2.20, O67 2.23"}, "bader_charges_e": {"Hf73": 2.67}, "gap_eV": {"r²SCAN+rVV10": 4.29, "HSE06-D3(BJ)": 5.31}, "band_edges_from_the_vacuum_eV": {"r²SCAN+rVV10": {"highest_filled": -5.69, "lowest_empty": -1.4}, "HSE06-D3(BJ)": {"highest_filled": -6.39, "lowest_empty": -1.07}}, "dipole_e_Å": 0.45}, "the free molecule": {"bonded_neighbours_Å": {"N107": "C106 1.45, C109 1.45, C108 1.45", "C108": "H115 1.09, H113 1.09, H114 1.11, N107 1.45"}, "bader_charges_e": {"N107": -1.03, "C108": 0.39}, "homo_lumo_gap_eV": {"r²SCAN+rVV10": 4.96, "HSE06-D3(BJ)": 5.37}}, "the bound molecule": {"bonded_neighbours_Å": {"Hf73": "O59 2.02, O63 2.06, O76 2.07, O77 2.12, O66 2.22, O67 2.27, N107 2.56", "N107": "C109 1.47, C106 1.47, C108 1.47, Hf73 2.56", "C108": "H115 1.09, H113 1.09, H114 1.10, N107 1.47"}, "bader_charges_e": {"Hf73": 2.7, "N107": -1.07, "C108": 0.32, "sum over the atoms from the gas": 0.04}, "gap_eV": {"r²SCAN+rVV10": 4.33, "HSE06-D3(BJ)": 5.22}, "dipole_e_Å": 0.71}}, "vibrations": {"method": "r²SCAN+rVV10, harmonic, with imaginary wavenumbers written as negative", "moving_atoms": "C3H9N", "zero_point_energy_less_the_reactants_eV": 0.09, "wavenumbers_per_cm": [3141, 3125, 3121, 3084, 3076, 3067, 2972, 2965, 2960, 1521, 1502, 1501, 1489, 1486, 1470, 1460, 1421, 1416, 1274, 1268, 1236, 1122, 1113, 1065, 1028, 1021, 839, 488, 439, 437, 363, 322, 289, 214, 190, 153, 119, 66, 62]}, "positions_Å": "O59 6.98 -0.35 13.56; O63 8.85 1.72 14.27; O66 6.57 1.90 15.16; O67 8.24 -2.06 14.87; Hf73 7.94 0.16 15.26; O76 9.96 -0.33 15.34; O77 6.36 -0.24 16.61; C106 10.02 1.93 17.31; N107 8.81 1.10 17.47; C108 9.15 -0.08 18.28; C109 7.82 1.91 18.20; H110 10.81 1.35 16.85; H111 9.77 2.79 16.69; H112 10.37 2.29 18.29; H113 8.28 -0.73 18.36; H114 9.47 0.21 19.28; H115 9.96 -0.63 17.79; H116 7.51 2.75 17.58; H117 8.24 2.27 19.14; H118 6.95 1.29 18.41"}, "rates": {"about": "Rates are by transition-state theory, from each named method's energies on r²SCAN+rVV10's structures, with a value for each temperature. The spread is the range of the methods' logarithms. rev-vdW-DF2 and optB88-vdW are close kin, so their agreement shows little. Gases are ideal, with their translation, rigid rotation, symmetry number and spin. Calculated vibrations are r²SCAN+rVV10's harmonic ones, of the whole molecule and of the surface's light atoms that it engages. A small imaginary one counts as real, and any under 50 cm⁻¹ is raised to that. Every site is taken to cover 0.2 nm², to match the calculated one, to ignore its neighbours and to trap each molecule that strikes it while it's empty. Desorption follows from that by detailed balance. “At once” marks a constant over kT/h, about 10¹³ s⁻¹, where this theory fails and no spread is given. Tunnelling, other conformers and a weakly bound molecule's free gliding are left out, so the spread isn't the whole error. These are single steps on an ideal face, and not rates of growth.", "celsius": [150, 250, 350, 450], "gas_pressure_Pa": 10, "log10_collisions_with_a_site_per_second": [4.5, 4.5, 4.4, 4.4], "the_whole_molecule": {"vibrations": "calculated", "entropy_of_adsorption_J_per_mol_K_at_250_C_and_1_bar": -171, "desorption": {"log10_prefactor_per_second_at_250_C": 17.2, "arrhenius_activation_energy_eV_at_250_C": {"r²SCAN+rVV10": 1.07, "rev-vdW-DF2": 0.85, "optB88-vdW": 1.05, "HSE06-D3(BJ)": 1.08, "ωB97M-V": 1.16}, "log10_rate_constant_per_second": {"r²SCAN+rVV10": [4.4, 6.9, 8.5, 9.7], "rev-vdW-DF2": [7.0, 9.0, 10.3, 11.2], "optB88-vdW": [4.7, 7.1, 8.7, 9.8], "HSE06-D3(BJ)": [4.3, 6.8, 8.5, 9.6], "ωB97M-V": [3.3, 6.0, 7.8, 9.1], "spread": [3.7, 3.0, 2.5, 2.1]}}, "log10_share_of_sites_taken_if_it_did_not_react": {"r²SCAN+rVV10": [-0.2, -2.4, -4.1, -5.3], "rev-vdW-DF2": [-2.5, -4.5, -5.9, -6.8], "optB88-vdW": [-0.4, -2.6, -4.3, -5.4], "HSE06-D3(BJ)": [-0.2, -2.3, -4.0, -5.2], "ωB97M-V": [0.0, -1.5, -3.3, -4.6], "spread": [2.5, 3.0, 2.6, 2.2]}}}, "run_times": ["placing of the adsorbate's starts, by geometry alone: 4 s on 4 vCPUs (AMD EPYC).", "relaxations with a learned potential, and not DFT, 2 runs (118 atoms): 3 to 31 s each on one shared H100.", "anneals by molecular dynamics, and relaxations with a learned potential, and not DFT (118 atoms): 38 s on one shared H100.", "search for poses with the learned potential PET-MAD-S 1.6.0 and D3 (118 atoms): 1,687 s on 16 vCPUs (AMD EPYC).", "r²SCAN+rVV10 relaxation, with the learned potential PET-MAD choosing the steps, 8 runs (105 to 118 atoms): 46 to 836 s each on 16 vCPUs (AMD EPYC, Intel Xeon).", "r²SCAN+rVV10 single point, with a search for lower electronic states, 3 runs (105 to 118 atoms): 84 to 129 s each on 16 vCPUs (AMD EPYC).", "r²SCAN+rVV10 relaxation of a molecule in the DFT code, with the learned potential PET-MAD choosing the steps (13 atoms): 44 s on 8 vCPUs (AMD EPYC).", "r²SCAN+rVV10 single point of a molecule in the DFT code, with a search for lower electronic states (13 atoms): 42 s on 8 vCPUs (AMD EPYC).", "r²SCAN+rVV10 force constants by finite differences in the DFT code, 2 runs (118 atoms): 594 to 658 s each on 16 vCPUs (AMD EPYC).", "r²SCAN+rVV10 force constants by finite differences in the DFT code (13 atoms): 787 s on 8 vCPUs (Intel Xeon).", "rev-vdW-DF2 single point, with a search for lower electronic states, 2 runs (105 to 118 atoms): 45 to 63 s each on 16 vCPUs (AMD EPYC).", "optB88-vdW single point, with a search for lower electronic states, 2 runs (105 to 118 atoms): 53 to 78 s each on 16 vCPUs (AMD EPYC).", "HSE06-D3(BJ) single point, with a search for lower electronic states (105 atoms): 22 s on one H200.", "ωB97M-V single point, with a search for lower electronic states (105 atoms): 43 s on one H200.", "rev-vdW-DF2 single point of a molecule in the DFT code, with a search for lower electronic states (13 atoms): 29 s on 8 vCPUs (Intel Xeon).", "optB88-vdW single point of a molecule in the DFT code, with a search for lower electronic states (13 atoms): 47 s on 8 vCPUs (Intel Xeon).", "HSE06-D3(BJ) single point of a molecule in the DFT code, with a search for lower electronic states (13 atoms): 42 s on 8 vCPUs (Intel Xeon).", "ωB97M-V single point of a molecule in the DFT code, with a search for lower electronic states (13 atoms): 172 s on 8 vCPUs (Intel Xeon).", "HSE06-D3(BJ) single point, with a search for lower electronic states (118 atoms): 22 s on one H100.", "ωB97M-V single point, with a search for lower electronic states (118 atoms): 45 s on one H100."]}